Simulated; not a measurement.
{"formula": "Ba3PI2", "space_group": "C2/m", "property": "relaxed structure and formation energy", "method": {"name": "r²SCAN+rVV10", "program": "dft"}, "notes": ["A learned potential took the relaxation's first steps, and DFT finished it. No distortion of lower symmetry was looked for, except any that an order of spins or orbitals brings, so the crystal may be unstable against one.", "The values with spin–orbit coupling rest on a further run, with no atom moved. All the others leave it out.", "The hull is built from a list of measured and predicted phases of these elements, in the same method. Most of those were relaxed by a learned potential and then loosely by DFT, which in a few left the potential's cell as it was.", "The states at the Fermi level are averaged over about 0.1 eV.", "A label such as Ba1 counts that element's sites, in the structure's order.", "The formation energy is relative to bcc Ba, black P (measured enthalpies usually start from red P or else from white P, which lies higher) and solid I₂.", "Our list of phases has no other structure of this formula, so none was compared."], "values": {"formation_energy_eV_per_atom": -1.688, "energy_above_hull_meV_per_atom": 0, "cohesive_energy_eV_per_atom": 3.88, "band_gap_eV": 0.0, "states_at_fermi_level_per_eV_per_atom": 0.41, "unenhanced_sommerfeld_coefficient_mJ_per_K2_per_mol_of_atoms": 0.98, "density_g_per_cm3": 4.82, "volume_Å3_per_atom": 40.01, "magnetic_order": "none", "formation_energy_with_spin_orbit_eV_per_atom": -1.679, "band_gap_with_spin_orbit_eV": 0.0, "states_at_fermi_level_with_spin_orbit_per_eV_per_atom": 0.41, "dimensions_of_bonding": 3, "is_polar": false, "nearest_neighbours_Å": {"Ba–P": 3.17, "Ba–I": 3.44}, "neighbours": {"Ba1": "2 P at 3.17 Å and 4 I (1 at 3.44, 1 at 3.45 and 2 at 3.61 Å) [BaP₂I₄ octahedron, angles 76 to 99°]", "Ba2": "2 P at 3.17 and 3.19 Å and 4 I at 3.48 to 3.69 Å [BaP₂I₄ octahedron, angles 80 to 97°]", "P": "6 Ba (4 at 3.17 and 2 at 3.19 Å)", "I1": "6 Ba (2 at 3.45 and 4 at 3.48 Å)", "I2": "6 Ba (2 at 3.44 and 4 at 3.67 Å)", "I3": "6 Ba (2 at 3.50, 2 at 3.61 and 2 at 3.69 Å)"}, "lowest_mixture_of_other_formulas": [{"formula": "Ba4PI3", "space_group": "Cmmm", "share_of_atoms": 0.667, "formation_energy_eV_per_atom": -1.657, "structure_is_from": "Alexandria"}, {"formula": "Ba2PI", "space_group": "R-3m", "share_of_atoms": 0.333, "formation_energy_eV_per_atom": -1.711, "structure_is_by_analogy": true}], "energy_above_that_mixture_meV_per_atom": -13}, "structure": {"cell": {"a": 8.311, "b": 14.331, "c": 8.519, "beta": 108.83}, "sites": [["Ba", "4i", 0.2908, 0, 0.7884], ["Ba", "8j", 0.2458, 0.3193, 0.781], ["P", "4g", 0, 0.3316, 0], ["I", "2a", 0, 0, 0], ["I", "2d", 0, 0.5, 0.5], ["I", "4h", 0, 0.1556, 0.5]], "relaxed_in": "r²SCAN+rVV10", "before_relaxation": {"source": "a calculated one from the Open Quantum Materials Database", "space_group": "C2/m", "cell": {"a": 8.383, "b": 14.474, "c": 8.72, "beta": 108.62}, "sites": [["Ba", "4i", 0.2933, 0, 0.791], ["Ba", "8j", 0.2462, 0.3184, 0.7856], ["P", "4g", 0, 0.332, 0], ["I", "2a", 0, 0, 0], ["I", "2d", 0, 0.5, 0.5], ["I", "4h", 0, 0.1571, 0.5]]}}, "notes_on_the_results": {"notes": ["Through its 2 P and 4 I, each Ba shares edges with 12 Ba, and corners with 6 Ba (Ba–P/I–Ba 169 to 180°).", "The relaxed crystal is itself among the listed phases, one from OQMD.", "No moments survive from a start with parallel spins."], "on_the_method": {"known_error": "On compounds with a large volume per atom in our tests, it missed measured formation enthalpies by 0.06 eV per atom and volumes by 1.7% on average. Its competing phases and elements may have used any of our builds. Put on one zero, their energies agreed within 0.13 meV per atom in nine of ten, but about one magnetic run in fifty ended in another state."}}, "run_times": {"relaxation_and_ground_state": ["The learned potential PET-MAD, first guess at the structure, which DFT may not use (12 atoms): 12 s on 4 vCPUs (AMD EPYC).", "r²SCAN+rVV10 single point (12 atoms, 3×3×3 k-mesh, spin-polarised): 51 s on 4 vCPUs (Intel Xeon).", "r²SCAN+rVV10 single point, 2 runs (12 atoms, 84 k-points, light settings): 9 s and 18 s (spin-polarised) on 16 vCPUs (Intel Xeon).", "r²SCAN+rVV10 relaxation, 2 runs (12 atoms): 14 s (84 k-points, 6 steps) and 31 s (192 k-points, 2 steps) on 16 vCPUs.", "r²SCAN+rVV10 single point with band energies (12 atoms, 96 k-points, bands at 150 k-points): 21 s on 16 vCPUs (Intel Xeon).", "r²SCAN+rVV10 single point with density of states (12 atoms, 36 k-points, 288-point k-mesh for the density of states): 25 s on 16 vCPUs (Intel Xeon).", "r²SCAN+rVV10+SOC single point with density of states (12 atoms, 36 k-points, 288-point k-mesh for the density of states): 96 s on 16 vCPUs (Intel Xeon).", "Together these used 61 vCPU-minutes."]}}